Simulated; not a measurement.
{"formula": "Ba2Mg2GeSi", "space_group": "P4mm", "property": "band gap", "method": {"name": "HSE06, without phonons or spin–orbit coupling", "program": "dft", "known_error": "In our tests HSE06 closed several narrow gaps, of up to 0.3 eV, and an optical one of 0.75 eV. A zero can also be false where the real crystal has a lower symmetry."}, "values": {"band_gap_eV": 0.0}, "structure": {"cell": {"a": 4.662, "c": 7.882}, "sites": [["Ba", "1a", 0, 0, 0], ["Ba", "1b", 0.5, 0.5, 0.3241], ["Mg", "2c", 0.5, 0, 0.6631], ["Ge", "1a", 0, 0, 0.4568], ["Si", "1b", 0.5, 0.5, 0.8641]], "relaxed_in": "r²SCAN", "starting_structure": "a calculated one from the Open Quantum Materials Database"}, "ground_state": {"method": "r²SCAN", "program": "dft", "energy_above_hull_meV_per_atom": 0, "band_gap_eV": 0.0, "magnetic_order": "none"}, "notes_on_the_results": {"notes": ["The valence and conduction bands overlap, by at least 0.36 eV."]}, "run_times": {"this_property": ["HSE06 single point with band energies (6 atoms, 108 k-points, bands at 4 k-points): 65 s on 16 vCPUs (AMD EPYC)."]}}